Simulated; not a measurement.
{"formula": "CoNi5Pt6", "space_group": "Immm", "property": "plasma frequency and Fermi velocity", "method": {"name": "r²SCAN", "program": "The DFT code and BoltzTraP2 26.3.1", "known_error": "In our tests on 28 metals, its plasma frequencies missed the measured ones by 13% in the median and were mostly too high, most of all in the magnets Fe and FeSn, at 1.7 and 2.6 times the measured."}, "notes": ["BoltzTraP2 interpolated the bands from 12423 irreducible k-points. The sums over the Fermi surface are at 300 K, without spin–orbit coupling. The plasma frequency is Drude's, unscreened. All electrons are taken to have one mean free path λ, which isn't calculated. Correlations that make electrons heavier are left out.", "These are the figures of the magnetic order that is given, and can change much with that order.", "The remaining notes are on the crystal's structure and ground state.", "r²SCAN can give a metal moments that are too large, or that the real one lacks, and can choose the wrong order."], "structure": {"cell": {"a": 3.827, "b": 7.194, "c": 11.484}, "sites": [["Co", "2a", 0, 0, 0], ["Ni", "2d", 0.5, 0, 0.5], ["Ni", "4i", 0, 0, 0.3326], ["Ni", "4j", 0.5, 0, 0.1631], ["Pt", "4h", 0, 0.2469, 0.5], ["Pt", "8l", 0, 0.2514, 0.1671]], "relaxed_in": "r²SCAN", "starting_structure": "a calculated one from the Alexandria database"}, "values": {"plasma_frequency_eV": 6.01, "rms_fermi_velocity_1e5_m_per_s": 4.53, "resistivity_times_mean_free_path_1e-16_ohm_m2": 7.93, "lowest_plasma_frequency_eV": 5.75, "highest_plasma_frequency_eV": 6.19, "resistivity_times_mean_free_path_along_best_axis_1e-16_ohm_m2": 7.43, "resistivity_times_mean_free_path_along_worst_axis_1e-16_ohm_m2": 8.27, "spin_polarisation_of_current_percent": 45}, "ground_state": {"method": "r²SCAN", "program": "dft", "energy_above_hull_meV_per_atom": 0, "magnetic_order": "ferromagnetic"}, "notes_on_the_results": {"notes": ["The plasma frequency is 6.19 eV along a, 6.09 along c and 5.75 along b, with a root mean square of 6.01.", "The resistivity times λ is 7.43 × 10⁻¹⁶ Ω m² along a, 8.13 along b and 8.27 along c, with a harmonic mean of 7.93.", "The mean plasma frequency is 5.12 eV for the majority spin and 3.15 eV for the minority spin, which add in squares. In these sums the two spins have 0.17 and 0.72 states per eV and atom, with root-mean-square velocities of 8.75 and 2.65 × 10⁵ m/s. With one relaxation time, the current's spin polarisation is 45%, in favour of the majority spin."]}, "run_times": {"this_property": ["r²SCAN single point with band energies, 64 runs (12 atoms, 540 k-points, spin-polarised): from 29 s (bands at 98 k-points) to 94 s (bands at 336 k-points) on 16 vCPUs, summing to 54 min.", "BoltzTraP2, band interpolation and Boltzmann transport, 4 runs (12 atoms): from 33 s (20 bands, 98 irreducible k-points) to 59 s (21 bands, 1,513 irreducible k-points) on 4 vCPUs (Intel Xeon), summing to 2.9 min.", "BoltzTraP2, band interpolation and Boltzmann transport, 2 runs (12 atoms, 21 bands): 1.7 min (4,246 irreducible k-points) and 10 min (12,423 irreducible k-points) on 32 vCPUs (Intel Xeon).", "Together these used 21 vCPU-hours."]}}